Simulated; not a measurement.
{"formula": "Cs2VI2Br4", "space_group": "I4/mmm", "property": "effective masses", "method": {"name": "r²SCAN+U+rVV10 without spin–orbit coupling or phonons, as the bare bands' conductivity masses, averaged over each edge's carriers at 300 K", "program": "The DFT code and BoltzTraP2 26.3.1", "known_error": "We have no test on magnets, whose masses depend strongly on the functional and the U."}, "notes": ["A carrier's mass is the harmonic mean over directions.", "The distance to the next band is the least at one k-point, among the states within 0.1 eV of the edge.", "The masses are averaged over magnetic domains.", "A density-of-states mass is that of one band with both spins which would hold as many carriers.", "The moments are held in their order, which a real crystal may have lost at 300 K. Another order, even of nearly the same energy, can halve or double a heavy mass.", "These masses can depend strongly on the U, and with the same U two codes differed by a quarter in one of our tests. Real carriers in such a crystal may hop as small polarons, which are left out.", "Coordinates of k are in the reciprocal axes of the conventional cell.", "The remaining notes are on the crystal's structure and ground state.", "The ground state's two gaps alone don't show whether spin–orbit coupling has inverted the bands.", "In our tests on five chlorides and bromides, the gap in r²SCAN with a U was up to 1.5 eV too narrow.", "With spin–orbit coupling a gap in r²SCAN+U+rVV10 is usually too narrow, unless the bands are inverted, so it needn't be nearer the real one than the gap without.", "r²SCAN+U+rVV10 can choose the wrong magnetic order, or give one to a crystal that really has none.", "A U can give moments to a compound with one d electron that really has none, as it does the metal SrVO₃, and VO₂, whose ions really pair."], "caution": "Some of these results are doubtful; see the notes after them.", "structure": {"cell": {"a": 7.772, "c": 10.653}, "sites": [["Cs", "4d", 0, 0.5, 0.25], ["V", "2a", 0, 0, 0], ["I", "4e", 0, 0, 0.2587], ["Br", "8h", 0.2257, 0.2257, 0]], "relaxed_in": "r²SCAN+U+rVV10 (U = 1 eV on V)", "starting_structure": "a calculated one from the Alexandria database"}, "values": {"electron_mass_mₑ": 2.1, "electron_masses_by_direction_mₑ": {"in the ab plane": 1.9, "along c": 2.7}, "electron_density_of_states_mass_mₑ": 1.2, "effective_density_of_conduction_states_at_300_K_per_cm3": 3.2e+19, "conduction_bottom_at": "zone-boundary point k = (0, 0, 1)", "distance_to_the_next_conduction_band_of_its_spin_eV": 0.26, "distance_to_the_conduction_bottom_of_the_other_spin_eV": 1.01, "hole_mass_mₑ": 1.2, "hole_masses_by_direction_mₑ": {"in the ab plane": 1.8, "along c": 0.77}, "hole_density_of_states_mass_mₑ": 2.1, "effective_density_of_valence_states_at_300_K_per_cm3": 7.6e+19, "valence_top_at": "Γ", "distance_to_the_next_valence_band_of_its_spin_eV": 0.0, "distance_to_the_valence_top_of_the_other_spin_eV": 0.0}, "ground_state": {"method": "r²SCAN+U+rVV10", "program": "dft", "energy_above_hull_meV_per_atom": 80, "magnetic_order": "ferromagnetic", "kind_of_order_is_decided_in_this_method": false}, "notes_on_the_results": {"notes": ["Spin–orbit coupling, which is left out, takes much of r²SCAN+U+rVV10's gap, so the real masses may be far from these, and even several times lighter.", "The gap of these bands, 0.29 eV, is well under HSE06's, 1.11, but HSE06 can overstate the gaps of such compounds, so either may be the nearer.", "The real crystal may be a metal, without these band edges.", "The remaining notes are on the crystal's structure and ground state.", "The magnetic order is undecided, since the lowest states are too close to rank with confidence. The spins lie 7.7 Å or more apart and hardly couple, so they would be paramagnetic at all but the lowest temperatures.", "The gap depends on the order: in r²SCAN+U+rVV10 and on the same k-points, another state, with opposed spins and no net moment, has a gap that is 0.13 eV wider."]}, "run_times": {"this_property": ["r²SCAN+U+rVV10 single point with band energies, 6 runs (9 atoms, 128 k-points, spin-polarised): from 11 s (bands at 19 k-points) to 56 s (bands at 320 k-points) on 16 vCPUs (Intel Xeon), summing to 3.3 min.", "BoltzTraP2, band interpolation and Boltzmann transport (9 atoms, 12 bands, 510 irreducible k-points): 17 s on 4 vCPUs (AMD EPYC).", "Together these used 54 vCPU-minutes."]}}